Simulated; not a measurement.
{"formula": "YP7", "space_group": "P2_1/c", "property": "relaxed structure and formation energy", "method": {"name": "r²SCAN", "program": "dft", "known_error": "On compounds other than oxides and halides in our tests, it missed measured formation enthalpies by 0.06 eV per atom and volumes by 1.6% on average. Its competing phases and elements may have used any of our builds. Put on one zero, their energies agreed within 0.13 meV per atom in nine of ten, but about one magnetic run in fifty ended in another state."}, "notes": ["A learned potential took the relaxation's first steps, and DFT finished it. No distortion of lower symmetry was looked for, except any that an order of spins or orbitals brings, so the crystal may be unstable against one.", "The hull is built from a list of measured and predicted phases of these elements, in the same method. Most of those were relaxed by a learned potential and then loosely by DFT, which in a few left the potential's cell as it was.", "In our tests the cohesive energies of 22 transition metals missed by 0.4 eV per atom on average, and a compound carries its elements' errors in proportion.", "A label such as P1 counts that element's sites, in the structure's order.", "The formation energy is relative to hcp Y (ferromagnetic in r²SCAN, unlike the real metal; the moments lower that metal by about 40 meV per Y atom) and black P (measured enthalpies usually start from red P or else from white P, which lies higher).", "Our list of phases has no other structure of this formula, so none was compared."], "values": {"formation_energy_eV_per_atom": -0.442, "energy_above_hull_meV_per_atom": 49, "cohesive_energy_eV_per_atom": 3.92, "band_gap_eV": 0.77, "gap_is_direct": false, "least_direct_gap_eV": 0.93, "density_g_per_cm3": 3.3, "volume_Å3_per_atom": 19.21, "magnetic_order": "none", "dimensions_of_bonding": 3, "is_polar": false, "nearest_neighbours_Å": {"P–P": 2.16, "Y–P": 2.95}, "neighbours": {"Y": "10 P at 2.95 to 3.21 Å", "P1, P5 and P7": "3 P at 2.16 to 2.20 Å and 1 Y at 3.11 to 3.13 Å", "P2, P4 and P6": "2 P at 2.16 to 2.25 Å (87 to 104° apart) and 2 Y at 2.95 to 3.21 Å", "P3": "3 P (1 at 2.22, 1 at 2.23 and 1 at 2.25 Å) and 1 Y at 3.00 Å"}, "lowest_mixture_of_other_formulas": [{"formula": "YP5", "space_group": "P2_1/m", "share_of_atoms": 0.75, "formation_energy_eV_per_atom": -0.655, "structure_is_from": "the Materials Project"}, {"formula": "P", "share_of_atoms": 0.25}], "energy_above_that_mixture_meV_per_atom": 49}, "structure": {"cell": {"a": 6.787, "b": 11.562, "c": 10.046, "beta": 128.75}, "sites": [["Y", "4e", 0.1107, 0.152, 0.2166], ["P", "4e", 0.1653, 0.0131, 0.5052], ["P", "4e", 0.2545, 0.5969, 0.6713], ["P", "4e", 0.2834, 0.72, 0.2503], ["P", "4e", 0.3064, 0.1905, 0.0282], ["P", "4e", 0.3068, 0.0321, 0.9092], ["P", "4e", 0.3066, 0.6619, 0.0494], ["P", "4e", 0.361, 0.1155, 0.738]], "relaxed_in": "r²SCAN", "before_relaxation": {"source": "a guess, made by putting other elements into another crystal's structure, and relaxing or resizing it with learned potentials", "space_group": "P2_1/c", "cell": {"a": 6.736, "b": 11.615, "c": 10.062, "beta": 127.99}, "sites": [["Y", "4e", 0.1111, 0.1496, 0.2213], ["P", "4e", 0.1693, 0.0144, 0.5075], ["P", "4e", 0.2588, 0.6018, 0.6706], ["P", "4e", 0.2896, 0.7166, 0.2515], ["P", "4e", 0.3009, 0.1915, 0.0263], ["P", "4e", 0.3044, 0.0323, 0.9097], ["P", "4e", 0.312, 0.6597, 0.0508], ["P", "4e", 0.3528, 0.1167, 0.737]]}}, "notes_on_the_results": {"notes": ["Through its 10 P, Y shares an edge with 1 Y, and corners with 4 Y.", "The relaxed crystal is itself among the listed phases, one built by analogy with a form of LaP₇.", "No moments survive from a start with parallel spins.", "The band gap is indirect, from a point near k = (0.21, 0.33, 0.2) to a point near k = (0.5, 0.28, 0). At their nearest, the two edges' k-points lie 0.28 Å⁻¹ apart. The least direct gap lies at a point near k = (0.41, 0.01, −0.85). Here k is in the reciprocal axes of the conventional cell.", "At its size, the gap in r²SCAN is typically 20 to 40% too narrow, by our tests, and can be under half the real one."]}, "run_times": {"relaxation_and_ground_state": ["The learned potential PET-MAD, first guess at the structure, which DFT may not use (32 atoms): 14 s on 4 vCPUs (AMD EPYC).", "r²SCAN single point, 3 runs (32 atoms): from 12 s (18 k-points, spin-polarised) to 16 s (96 k-points) on 16 vCPUs (AMD EPYC), summing to 40 s.", "r²SCAN relaxation (32 atoms, 36 k-points, 8 steps): 31 s on 16 vCPUs (AMD EPYC).", "r²SCAN single point with band energies, 3 runs (32 atoms, 36 k-points): from 15 s (bands at 30 k-points) to 32 s (bands at 100 k-points) on 16 vCPUs (AMD EPYC), summing to 66 s.", "Together these used 37 vCPU-minutes."]}}